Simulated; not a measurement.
{"formula": "Cs2AgPuBr6", "space_group": "Fm-3m", "property": "relaxed structure and formation energy", "method": {"name": "r²SCAN+rVV10", "program": "dft", "known_error": "On compounds of Pa to Cm in our tests, with or without rVV10, it missed over 50 measured formation enthalpies by 0.07 to 0.08 eV per atom and 147 volumes by 2.2% on average."}, "notes": ["A learned potential took the relaxation's first steps, and DFT finished it. No distortion of lower symmetry was looked for, except any that an order of spins or orbitals brings, so the crystal may be unstable against one.", "The values with spin–orbit coupling rest on a further run, with no atom moved and the spins started along c. All the others leave it out. With Pa to Cm we haven't tested the coupling's effect on the formation energy against measurement, and it can differ much between functionals and between programs.", "The hull is built from a list of measured and predicted phases of these elements, in the same method. Most of those were relaxed by a learned potential and then loosely by DFT, which in a few left the potential's cell as it was.", "In our tests the cohesive energies of 22 transition metals missed by 0.4 eV per atom on average, and a compound carries its elements' errors in proportion.", "In our tests the cohesive energies of Th to Cm missed by up to 1 eV per atom.", "The density takes Pu's mass number as 244.", "The formation energy is relative to bcc Cs, fcc Ag, distorted δ-Pu (not its usual form, antiferromagnetic in r²SCAN+rVV10, unlike the real metal) and solid Br₂.", "Our list of phases has no other structure of this formula, so none was compared.", "A partly filled 5f shell has several states in r²SCAN, and a calculation can end in one that is up to 0.1 eV per atom above the lowest, with another gap and another ranking of the magnetic orders.", "The moments on plutonium are the spins alone, without the orbital moment, which opposes the spin and is usually as large or larger. The real moments on plutonium, and their order, may be quite different, or they may vanish. With five 5f electrons plutonium's real moment is about 1 μB at most, and with six it is zero, so a larger spin here doesn't mean a larger real moment.", "Plutonium has no stable isotope, so this crystal is radioactive.", "Its gap is called direct or indirect in the zone of the magnetic cell, which is twice as large as the crystal's primitive cell and folds its bands. r²SCAN puts the filled 5f levels of plutonium too high and the empty ones too low, so the real gap may be much wider than r²SCAN's, as it was by 1.5 to 2 eV in our tests of three dioxides.", "With spin–orbit coupling a gap in r²SCAN+rVV10 is usually too narrow, so it needn't be nearer the real one than the gap without.", "r²SCAN+rVV10 can choose the wrong magnetic order, or give one to a crystal that really has none."], "caution": "Some of these results are doubtful; see the notes after them.", "structure": {"cell": {"a": 11.284}, "sites": [["Cs", "8c", 0.25, 0.25, 0.25], ["Ag", "4a", 0, 0, 0], ["Pu", "4b", 0.5, 0.5, 0.5], ["Br", "24e", 0.2483, 0, 0]], "relaxed_in": "r²SCAN+rVV10", "before_relaxation": {"source": "a guess, made by putting other elements into another crystal's structure, and relaxing or resizing it with learned potentials", "space_group": "Fm-3m", "cell": {"a": 11.373}, "sites": [["Cs", "8c", 0.25, 0.25, 0.25], ["Ag", "4a", 0, 0, 0], ["Pu", "4b", 0.5, 0.5, 0.5], ["Br", "24e", 0.2493, 0, 0]]}}, "values": {"formation_energy_eV_per_atom": -1.722, "energy_above_hull_meV_per_atom": 0, "cohesive_energy_eV_per_atom": 3.45, "band_gap_eV": 1.06, "gap_is_direct": true, "least_direct_gap_eV": 1.06, "density_g_per_cm3": 5.07, "volume_Å3_per_atom": 35.92, "magnetic_order": "antiferromagnetic", "kind_of_order_is_decided_in_this_method": false, "net_moment_μB_per_formula_unit": 0.0, "formation_energy_with_spin_orbit_eV_per_atom": -1.708, "band_gap_with_spin_orbit_eV": 0.93, "dimensions_of_bonding": 3, "is_polar": false, "nearest_neighbours_Å": {"Ag–Br": 2.8, "Pu–Br": 2.84, "Cs–Br": 3.99}, "neighbours": {"Cs": "12 Br at 3.99 Å [CsBr₁₂ cuboctahedron]", "Ag": "6 Br at 2.80 Å [AgBr₆ octahedron]", "Pu": "6 Br at 2.84 Å [PuBr₆ octahedron]", "Br": "1 Ag at 2.80 Å, 1 Pu at 2.84 Å and 4 Cs at 3.99 Å"}, "lowest_mixture_of_other_formulas": [{"formula": "Cs3PuBr6", "space_group": "P2_1/c", "share_of_atoms": 0.6, "formation_energy_eV_per_atom": -2.055, "structure_is_by_analogy": true}, {"formula": "AgBr", "space_group": "Fm-3m", "share_of_atoms": 0.2, "formation_energy_eV_per_atom": -0.436, "structure_is_from": "the Materials Project"}, {"formula": "CsPu2Br7", "space_group": "Pnma", "share_of_atoms": 0.2, "formation_energy_eV_per_atom": -1.999, "structure_is_by_analogy": true}], "energy_above_that_mixture_meV_per_atom": -2}, "notes_on_the_results": {"notes": ["Through its 6 Br, Ag shares corners with 6 Pu. Through its 6 Br, Pu shares corners with 6 Ag. That count leaves out Cs.", "The relaxed crystal is itself among the listed phases, one built by analogy with a form of Cs₂AgCeBr₆.", "The magnetic order is undecided, since the states that were compared may fill their orbitals differently.", "In its magnetic order, a distortion shifts atoms by up to 0.01 Å, which is averaged out in the structure that is given."]}, "run_times": {"relaxation_and_ground_state": ["The learned potential PET-OMat, first guess at the structure, which DFT may not use (10 atoms): 8 s on 4 vCPUs (AMD EPYC).", "r²SCAN+rVV10 single point, 6 runs (10 atoms, spin-polarised): from 45 s to 82 s (both of those: 4×4×4 k-mesh, light settings) on 4 vCPUs (Intel Xeon), summing to 6.0 min.", "r²SCAN+rVV10 single point, 3 runs (20 atoms, 32 k-points, spin-polarised, light settings): 20 to 57 s each on 16 vCPUs (Intel Xeon), summing to 1.9 min.", "r²SCAN+rVV10 relaxation, 9 runs (spin-polarised): from 40 s (10 atoms, 7×7×7 k-mesh, 2 steps) to 4.0 min (20 atoms, 150 k-points, 2 steps) on 16 vCPUs (Intel Xeon), summing to 18 min.", "r²SCAN+rVV10 single point with band energies, 3 runs (20 atoms, spin-polarised): from 29 s (8 k-points, bands at 10 k-points) to 53 s (64 k-points, bands at 22 k-points) on 16 vCPUs (Intel Xeon), summing to 2.1 min.", "r²SCAN+rVV10+SOC single point with band energies, 2 runs (20 atoms, 8 k-points): 7.2 min (bands at 10 k-points) and 15 min (with a search for the band edges over many further k-points) on 16 vCPUs (Intel Xeon).", "Together these used 12 vCPU-hours."]}}